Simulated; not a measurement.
{"formula": "TbCr2Si2", "space_group": "I4/mmm", "property": "magnetic ground state among collinear orders", "method": {"name": "r²SCAN", "program": "our DFT code", "known_error": "On metals of V to Ni other than oxides and halides in our tests, it told rightly whether a magnet has a net moment or is an antiferromagnet in 82 of 96, made strong magnets' net moments 14% too large on average, and gave moments to 13 of 22 that have no magnetic order. Its competing phases and elements may have used one too. Put on one zero, their energies agreed within 0.13 meV per atom in nine of ten, but about one magnetic run in fifty ended in another state."}, "notes": ["The moments are spins alone, and a site's is that within a sphere whose radius is about 0.4 of its atom's shortest bond.", "Tb is calculated as trivalent, with its 4f electrons held in the core, so their moment and levels are left out. Its PAW file is pslibrary's, regenerated with an added f projector that was set by agreement with VASP.", "r²SCAN can give a metal moments that are too large, or that the real one lacks, and can choose the wrong order.", "r²SCAN's large moments on Cr made several metals' volumes over 5% too large in our tests."], "caution": "Some of these results are doubtful; see the notes after them.", "values": {"magnetic_order_without_4f_moments": "antiferromagnetic", "kind_of_order_is_decided_in_this_method": true, "net_moment_without_4f_moments_μB_per_formula_unit": 0.0, "site_moments_without_4f_moments_μB": {"Cr": [2.89, -2.89]}, "list_of_orders": [{"order": "the ground state's order (spins opposed in all of the Cr–Cr pairs at 2.86 Å and all at 5.31 Å)", "energy_meV_per_magnetic_atom": -318}, {"order": "spins opposed in all of the Cr–Cr pairs at 2.86 Å and none at 5.31 Å", "energy_meV_per_magnetic_atom": -146}, {"order": "spins opposed in half of the Cr–Cr pairs at 2.86 Å and none at 5.31 Å", "energy_meV_per_magnetic_atom": -94}, {"order": "spins opposed in half of the Cr–Cr pairs at 2.86 Å and half at 5.31 Å", "energy_meV_per_magnetic_atom": -45}, {"order": "parallel spins", "energy_meV_per_magnetic_atom": 0}]}, "structure": {"cell": {"a": 3.986, "c": 10.7}, "sites": [["Tb", "2a", 0, 0, 0], ["Cr", "4d", 0, 0.5, 0.25], ["Si", "4e", 0, 0, 0.3885]], "relaxed_in": "r²SCAN", "starting_structure": "a calculated one from the Materials Project"}, "measured": ["The measured magnetic order of its Cr atoms is antiferromagnetic (quoted by Mukherjee et al., arXiv:1111.6367, 2011).", "A real order can be non-collinear, or repeat over a longer distance than any of the few arrangements that are calculated."], "ground_state": {"method": "r²SCAN", "program": "our DFT code", "energy_above_hull_meV_per_atom": 0}, "notes_on_the_results": {"notes": ["By their coarse meshes of k-points, the list's energies can be several meV off.", "Spins are opposed in all of the Cr–Cr pairs at 2.82 Å and in none at 3.99 Å. The spins form alternating (101) layers, 1.9 Å apart.", "This is the lowest state found from nine collinear starts. The list's distances and energies, per Cr, are from rougher runs with fewer k-points, on the structure relaxed from parallel spins. With the two compared states relaxed and with the full k-points, this state lies 336 meV per Cr below parallel spins. The list leaves out further states, from −32 up."]}}